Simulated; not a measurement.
{"formula": "HfCo2Pd", "space_group": "P4/mmm", "property": "magnetic moments under pressure", "method": {"name": "r²SCAN, from cells of slightly less and more volume with the shape and atoms relaxed, at 0 K", "program": "dft", "known_error": "In our tests of r²SCAN on three strongly magnetic metals, the net moment's fall with pressure was within 12% of the measured one in two of them, but three times too small in YFe₂, and in 29 crystals whose d ln m/d ln V was 1 or more, another meta-GGA found no magnetic order in half, and typically differed by a factor of two in the rest."}, "notes": ["The values leave out spin–orbit coupling.", "The remaining notes are on the crystal's structure and ground state.", "r²SCAN puts the magnetic metals Cr, Fe and Co too low in energy beside many of their compounds, so one that has been made can seem unstable, most of all where that element is among its competing phases.", "r²SCAN can give a metal moments that are too large, or that the real one lacks, and can choose the wrong order."], "values": {"log_moment_slope_with_log_volume": 1.39, "hydrostatic_bulk_modulus_GPa": 171}, "structure": {"cell": {"a": 3.799, "c": 3.871}, "sites": [["Hf", "1a", 0, 0, 0], ["Co", "2e", 0, 0.5, 0.5], ["Pd", "1c", 0.5, 0.5, 0]], "relaxed_in": "r²SCAN", "starting_structure": "a calculated one from the Alexandria database"}, "ground_state": {"method": "r²SCAN", "program": "dft", "energy_above_hull_meV_per_atom": 144, "magnetic_order": "ferromagnetic"}, "notes_on_the_results": {"notes": ["With 2% less and more volume (steps of 0.02 in ln V), and the shape and atoms relaxed, in the same magnetic order, the pressure changes by +3.59 and −3.27 GPa, which is a bulk modulus of 171 GPa. Each 1% of volume changes a by 0.26% and c by 0.49%.", "The integral of the spin density's size, which is 0.91 μB per atom, changes by −2.75% when squeezed and by +2.81% when stretched, so d ln m/d ln V is 1.39. The net moment changes by −0.012 and +0.007 μB per formula unit."]}, "run_times": {"this_property": ["r²SCAN relaxation in a fixed cell, 5 runs (4 atoms, 3,718 k-points, spin-polarised, 1 step): 22 to 33 s each on 16 vCPUs (Intel Xeon), summing to 2.4 min."]}}